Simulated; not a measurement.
{"formula": "Pb3ZrTi2O9", "space_group": "Pmm2", "property": "point defect", "of": {"defect": "N on O's site", "site": ["O", "1c", 0.5, 0, 0.6529]}, "method": {"name": "r²SCAN supercell at one k-point, searched from several starting structures in PBEsol, corrected for its size, and set against HSE06's band edges", "program": "VASP 6.6.1, with our DFT code for the band edges and the permittivity, and pydefect 0.10.1 for the correction", "known_error": "Twenty-four acceptors' levels were 0.26 eV from measured ones on average, and mostly too deep; formation energies were 0.5 eV off for Schottky and Frenkel pairs, nearly all in halides, and a like calculation of neutral oxygen vacancies was 0.8 eV off."}, "notes": ["N₂ and O₂ are taken as no richer than at 1000 K and 1 bar, and all else is at 0 K.", "The remaining notes are on the crystal's structure and ground state.", "The gap in r²SCAN is typically 20 to 30% too narrow, by our tests."], "caution": "Some of these results are doubtful; see the notes after them.", "values": {"host_band_gap_eV": 3.39, "stable_charges": null, "transition_levels": [{"charges": "+3/+2", "above_valence_band_eV": 0.27, "below_conduction_band_eV": 3.12}, {"charges": "+2/+1", "above_valence_band_eV": null, "below_conduction_band_eV": null}, {"charges": "+1/-1", "above_valence_band_eV": null, "below_conduction_band_eV": null}], "formation_energy_with_fermi_level_at_valence_band_top_eV": {"+3": 1.42, "+2": 1.69, "+1": null, "0": 3.54, "-1": 4.23}, "formation_energy_with_fermi_level_in_mid_gap_eV": 2.54, "growth_for_these_energies": {"favours_the_defect": "most", "chemical_potentials_from_elements_at_0_K_eV": {"N": -1.03, "O": -2.5}, "in_equilibrium_with": ["the phases into which the crystal would decompose, in its place", "N₂ gas at 1000 K and 1 bar", "elemental Pb", "solid PbO from the Materials Project"]}, "unpaired_electrons": {"+3": 0, "+2": 1, "+1": 0, "-1": 0}, "capture_of_a_carrier": {"charge_before": 0, "captures": "electron", "zero_phonon_line_eV": 2.7, "relaxation_energy_eV": 0.83, "mean_phonon_energy_meV": 58, "huang_rhys_factor": 14.3, "classical_barrier_to_nonradiative_capture_eV": 1.05, "emission_peak_if_radiative_eV": 1.86, "emission_width_at_300_K_eV": 0.58}}, "structure": {"cell": {"a": 3.965, "b": 11.792, "c": 4.367}, "sites": [["Pb", "1a", 0, 0, 0], ["Pb", "2g", 0, 0.3251, 0.0011], ["Zr", "1d", 0.5, 0.5, 0.5586], ["Ti", "2h", 0.5, 0.1622, 0.5511], ["O", "1b", 0, 0.5, 0.6613], ["O", "1c", 0.5, 0, 0.6529], ["O", "1d", 0.5, 0.5, 0.1114], ["O", "2g", 0, 0.1625, 0.6438], ["O", "2h", 0.5, 0.163, 0.1517], ["O", "2h", 0.5, 0.3231, 0.6486]], "relaxed_in": "r²SCAN", "starting_structure": "a calculated one from the Materials Project"}, "ground_state": {"method": "r²SCAN", "program": "our DFT code", "energy_above_hull_meV_per_atom": 23, "magnetic_order": "none"}, "notes_on_the_results": {"notes": ["Charges from +3 to −1 were calculated, in a supercell of 90 atoms whose images lie 9.6 Å apart. There, at one mean-value k-point, away from Γ, VASP relaxed 20 defect structures with PBEsol, and then, with r²SCAN, the best at each charge that the defect held. A relaxation stops, often at its first step in the second functional, once it is predicted to gain under 4 meV more in the first or 8 meV in the second, and that gain is counted. One that runs out of steps may have up to 50 meV left. The size correction (after Kumagai and Oba) uses a static permittivity of 18 to 131 by axis. Of three sites it is on the one that is lowest at a charge of −1, by 0.03 and 0.50 eV in PBEsol. Its other charges were started only there, and on another site its levels may differ. Of the six sites that O has, only three were calculated.", "Aligned by the mean electrostatic potential, HSE06's valence-band top lies 0.39 eV below r²SCAN's, and its conduction-band bottom 0.54 eV above r²SCAN's, whose gap is 2.46 eV with the supercell's settings. These values leave out spin–orbit coupling, which narrows the ground state's gap by 0.02 eV. Unless it is said below, a deep level stays put while those edges move, so its depth changes by that edge's shift.", "At a charge of −1, it has 2 Ti at 1.93 Å, where O had 2 Ti at 1.96 Å. At a charge of +2, with one unpaired electron and 81% of the atoms' spin on one N and one O, it has 1 O at 1.35 Å and 2 Ti at 2.04 to 2.14 Å, where O had 2 Ti at 1.96 Å, and one O atom has moved 1.3 Å towards the defect's site. At a charge of +3, it has 1 O at 1.27 Å and 2 Ti at 2.07 to 2.15 Å, where O had 2 Ti at 1.96 Å, and one O atom has moved 1.4 Å towards the defect's site.", "These energies put the crystal 23 meV per atom above its competing phases of other formulas, which is within the functional's error, so it is taken as level with them, which narrows the chemical potentials' range or fixes them.", "At a charge of 0 the defect can capture an electron from the conduction-band bottom, which frees 2.70 eV. The atoms then move, by 2.5 amu^½ Å in mass-weighted distance, and give 0.83 eV to phonons, so the emission peaks at 1.86 eV. Of that relaxation, 0.28 eV is the correction for the cell's size, mostly for the ions' polarisation beyond it. The motion and its forces are only those within the cell. By the forces that set off that motion, the phonons' mean energy is 58 meV, and so the Huang–Rhys factor is 14. That makes the band 0.52 eV wide at half its height in the cold, and 0.58 eV at 300 K. The two states' parabolas cross 1.0 eV up, which is the classical barrier to capture without light. Any error in HSE06's gap passes into these energies. This capture is at the level (0/−1), 0.69 eV above the valence-band top and 2.70 eV below the conduction-band bottom. That isn't among the levels above, since the state at a charge of 0 misses being stable by 0.16 eV where it comes nearest. In that state, with one unpaired electron and 56% of the atoms' spin on one N, it has 2 Ti at 2.01 Å, where O had 2 Ti at 1.96 Å. Stiff modes rule the phonons' mean energy, so the Huang–Rhys factor is a lower bound. The electron is taken from its band's edge, though by this method it first traps itself in this crystal, by 0.26 eV, which would lower the zero-phonon line by as much. In our tests in GaN, this method's emission peaks were 0.15 to 0.9 eV too low.", "That near the valence-band top, and at so high a charge, (+3/+2) may not lie in the gap at all, given the error of the correction for the cell's size.", "The closed shell at a charge of +1 came out unstable beside a stable open one, from whose structure it wasn't started. So a lower form or spin of it may have been missed, and its energy and levels aren't settled.", "These numbers aren't settled, and are only for information. The charges that came out stable are +3, +2 and −1. With the Fermi level at the valence-band top, the formation energy came out at 3.00 eV at a charge of +1. Counted from the valence-band top, the runs put the level (+2/−1) at 0.85 eV.", "The level (+3/+2) lies inside r²SCAN's own valence band, and would leave the gap if it moved with that edge to HSE06's. Its structure at a charge of +1 isn't described here, and may differ by bonds that are broken or made. Only the nearest neighbours are listed, so longer bonds may be left out. In such a compound of Pb and Ti, HSE06's gap may be too wide as well as too narrow, and the levels' depths err with it. The edges' error also passes into the formation energies of charged states, and of those with a shallow or localised carrier.", "Another form of this crystal is 2 meV per atom lower, so this one may be unstable to a distortion that this supercell can't hold."]}, "run_times": {"this_property": ["Our DFT code, r²SCAN single point (15 atoms, 50 k-points): 11 s on 4 vCPUs (AMD EPYC).", "Our DFT code, HSE06 single point with band energies (15 atoms, 50 k-points, bands at 5 k-points): 1.9 min on 16 vCPUs (AMD EPYC).", "Our DFT code, r²SCAN single point with band energies (15 atoms, 96 k-points, bands at 4 k-points): 15 s on 4 vCPUs (AMD EPYC).", "Our DFT code, r²SCAN DFPT Γ-point phonons, permittivity and Born charges with their ground state (15 atoms, 72 k-points, further k-points of its own for the field's response): 53 s on 16 vCPUs (AMD EPYC).", "Our DFT code, r²SCAN DFPT Γ-point phonons with their ground state (15 atoms, 288 k-points): 2.2 min on 16 vCPUs (AMD EPYC).", "pydefect, finite-size charge corrections, 31 runs: 3 to 6 s each on 4 vCPUs (AMD EPYC), summing to 1.9 min.", "Its runs, timed or not, include those on the perfect crystal, and any on an element, but not those behind its hull of competing phases."]}}